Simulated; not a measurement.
{"formula": "HfAgZn14", "space_group": "Amm2", "property": "Bader charges", "method": {"name": "r²SCAN, with Bader's analysis of the density", "program": "our DFT code", "known_error": "In our tests on over 100 crystals, our DFT code's and VASP's mean charges of an element differed by 0.01 e in the median, and by about 0.3 e at most, in perchlorates, where our DFT code's match a calculation with all the electrons."}, "notes": ["Sites are numbered by element in the order of the structure's list, and are given only where an element's atoms differ by 0.05 e or more.", "A Bader charge is not an oxidation state: in a salt it's usually smaller, and in an alloy it also counts how the atoms share the space.", "Our own script averages the atoms' charges, and gives any maximum of the density on a bond between two like atoms of a non-metal or metalloid to those atoms.", "Electrons between the atoms, as in an electride, count as an atom's unless the density has a maximum there.", "The values leave out spin–orbit coupling."], "values": {"mean_charges_e": {"Hf": 1.32, "Ag": -0.42, "Zn": -0.06}, "charges_of_unlike_sites_e": {"Zn1": -0.08, "Zn2": 0.12, "Zn3": 0.09, "Zn4": -0.15, "Zn5": -0.17, "Zn6": -0.07, "Zn7": -0.09}, "mean_basin_volumes_Å3": {"Hf": 14.9, "Ag": 18.2, "Zn": 15.0}}, "structure": {"cell": {"a": 8.428, "b": 6.283, "c": 9.162}, "sites": [["Hf", "2a", 0, 0, 0], ["Ag", "2a", 0, 0, 0.4391], ["Zn", "2b", 0.5, 0, 0.414], ["Zn", "2b", 0.5, 0, 0.9815], ["Zn", "4c", 0.2456, 0, 0.2419], ["Zn", "4c", 0.2574, 0, 0.8044], ["Zn", "4d", 0, 0.205, 0.7212], ["Zn", "4e", 0.5, 0.2116, 0.7006], ["Zn", "8f", 0.2581, 0.2153, 0.5252]], "relaxed_in": "r²SCAN", "starting_structure": "a calculated one from the Alexandria database"}, "ground_state": {"method": "r²SCAN", "program": "our DFT code", "energy_above_hull_meV_per_atom": 77, "magnetic_order": "none"}, "run_times": {"this_property": ["Our DFT code, r²SCAN single point with Bader charges (16 atoms, 1,008 k-points): 64 s on 16 vCPUs (Intel Xeon)."]}}